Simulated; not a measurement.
{"formula": "PdInSn2", "space_group": "P2_1/m", "property": "Mössbauer parameters", "of": {"nucleus": "119Sn"}, "method": {"name": "r²SCAN", "program": "dft", "known_error": "In our tests its isomer shifts missed 27 measured ones by 0.12 mm/s on average, and its splittings were typically a quarter off, and too large for tin(II)."}, "notes": ["The parameters are for atoms at rest. Velocities are for the γ ray of 23.87 keV. The splitting has the sign of eQVzz, for the excited level's tabulated quadrupole moment Q of −132 mb (Stone, IAEA, INDC(NDS)-0833, 2021).", "The isomer shift is against CaSnO₃ or SnO₂, from the density at the nucleus by a straight line that is fitted to the measured shifts of 27 sites. How well it ranks similar crystals hasn't been tested.", "Spin–orbit coupling is left out, which can move the gradients at and beside In and Sn. In our tests it moved some heavy elements' by next to nothing, and Bi's in Bi₂Se₃ by over half.", "Where the asymmetry is near 1, the signs and Vzz's axis say little.", "The remaining notes are on the crystal's structure and ground state.", "r²SCAN puts grey tin, the reference for Sn, about 0.1 eV per atom too far below white tin, the metal (against the real difference in Mehl et al., arXiv:2010.07168). So a metal's formation energy can be about 0.1 eV too high for each Sn atom, as our fit to measured intermetallics also finds, with a wide scatter. That changes its energy above the hull only where elemental Sn is a competing phase."], "values": {"sites": {"Sn": {"isomer_shift_mm_per_s": 2.46, "quadrupole_splitting_mm_per_s": 0.54, "Vzz_1e21_V_per_m2": -5.71, "asymmetry": 0.96, "Vzz_axis": "towards a neighbouring Pd"}}}, "structure": {"cell": {"a": 4.252, "b": 8.649, "c": 5.221, "beta": 107.59}, "sites": [["Pd", "2e", 0.2682, 0.25, 0.4603], ["In", "2e", 0.9458, 0.25, 0.8785], ["Sn", "4f", 0.3281, 0.5477, 0.7128]], "relaxed_in": "r²SCAN", "starting_structure": "a calculated one from the Alexandria database"}, "ground_state": {"method": "r²SCAN", "program": "dft", "energy_above_hull_meV_per_atom": 135, "magnetic_order": "none"}, "notes_on_the_results": {"notes": ["By Löwdin's projections, Sn's valence shell holds 1.50 s and 2.47 p electrons, of which the p orbital along the axis of Vzz holds 0.87 electrons, and the two across it 0.80 each on average. These counts move charge from anions to cations, so they compare only between sites with like neighbours, and to about 0.03 electron. In our tests an imbalance of under 0.2 electron followed the gradient poorly. In a few test crystals an s electron was worth about +3.6 mm/s of shift, and a p electron −0.4."]}, "run_times": {"this_property": ["r²SCAN single point with electric field gradients, 2 runs (8 atoms): 24 s (960 k-points) and 37 s (2,128 k-points) on 16 vCPUs (Intel Xeon).", "r²SCAN single point (8 atoms, 480 k-points): 22 s on 16 vCPUs (Intel Xeon).", "Together these used 22 vCPU-minutes."]}}